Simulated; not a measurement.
{"formula": "Mo3Ga", "space_group": "Pm-3n", "property": "orbital make-up of the electronic states", "method": {"name": "r²SCAN, with Löwdin's projections of the states", "program": "our DFT code", "known_error": "In our tests on 61 crystals, our DFT code and VASP agreed within 0.05 eV on a centre and 1 point on a share nine times in ten, but another choice of orbitals often changes a share by 10 to 60% of itself, and typically moves a centre by 0.1 eV, or by 0.3 for an early metal's d and 0.7 for a metal's p."}, "notes": ["Our DFT code projects the states on free atoms' orbitals, made orthogonal by Löwdin's method, and our own script averages over energy, so counts and shares are approximate.", "A shell's centre is the mean energy of the middle 80% of its filled states, over all its element's atoms, and its marks are the means around their 10% and 90% points. Its count includes its share of the bonds, so a formally empty shell has one too.", "Energies are from the Fermi level, and states are counted down to −17 eV. A shell may have gaps between its marks, so its centre is a mean and needn't be a level. Weight in a distant band can pull a mark far out, and the centre too.", "Densities of states are of both spins, and are converged to about 5%, except beside narrow peaks and in dips. Those at the Fermi level are averaged over about 0.1 eV, so beside a steep edge they take in its tail.", "The rest of the states lies in shells that aren't named, such as most elements' outer s, or in no orbital, as between the atoms. Most metals' empty p shells aren't projected on, so their neighbours' counts and shares take in part of that weight."], "values": {"filled_shells": {"Mo 4d": {"electrons_per_atom": 5.2, "centre_eV": -2.74, "lower_mark_eV": -5.0, "upper_mark_eV": -0.9}, "Ga 4s": {"electrons_per_atom": 1.0, "centre_eV": -7.75, "lower_mark_eV": -8.7, "upper_mark_eV": -3.9}, "Ga 4p": {"electrons_per_atom": 2.3, "centre_eV": -3.48, "lower_mark_eV": -5.3, "upper_mark_eV": -1.2}}, "states_at_the_fermi_level_per_eV_per_atom": 0.44, "mean_states_per_eV_per_atom_in_ranges_from_the_fermi_level": {"−1.5 to 0 eV": 0.78, "−0.3 to 0 eV": 0.38, "0 to 0.3 eV": 0.5, "0 to 1.5 eV": 0.58}, "shares_at_the_fermi_level_percent": {"Mo 4d": 87, "Ga 4p": 8, "Ga 4s": 1, "the rest": 4}, "states_at_the_fermi_level_per_eV_per_atom_of_its_element": {"Mo 4d": 0.51, "Ga 4s": 0.012, "Ga 4p": 0.15}}, "structure": {"cell": {"a": 4.939}, "sites": [["Mo", "6c", 0.25, 0, 0.5], ["Ga", "2a", 0, 0, 0]], "relaxed_in": "r²SCAN", "starting_structure": "a measured one from the Crystallography Open Database"}, "ground_state": {"method": "r²SCAN", "program": "our DFT code", "energy_above_hull_meV_per_atom": 0, "magnetic_order": "none"}, "notes_on_the_results": {"notes": ["Within 1.5 eV of the Fermi level the density of states, per eV and atom and averaged over about 0.1 eV, is highest (1.60) at −1.10 eV. It stays above half of that from −1.83 to −0.83 eV. Within 1.5 eV of the Fermi level it is lowest (0.28) at −0.50 eV."]}, "run_times": {"this_property": ["Our DFT code, r²SCAN single point with density of states (8 atoms, 7×7×7 k-mesh, 13×13×13 k-mesh for the density of states): 9 s on 4 vCPUs (AMD EPYC)."]}}